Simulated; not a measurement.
{"fragment": "Al(CH3)2", "formula": "AlC2H6", "face": "RuAl(110)", "about": "Part of a network of reactions for the thermal atomic layer deposition of RuAl on itself. The slab was cut from the crystal at rev-vdW-DF2's lattice (a = 2.993 Å), and is 6.3 Å thick, with its lowest 50% of atoms held and Al and Ru outermost. In rev-vdW-DF2 its surface energy is 42% above that of the lowest face that was tried, (100), at chemical potentials midway between those of the film's equilibria with its two neighbouring solids. In rev-vdW-DF2's tests of this slab with Cl, CO and an adatom, a finer k-mesh than the energies' moved an energy of adsorption by up to 0.007 eV (0.4%), a wider cell (where the site was the same) by 0.01 eV (0.6%), and more held layers by 0.05 eV (2.7%), where the percentages are of those energies' mean size. The clean slab has no moment in rev-vdW-DF2, but r²SCAN+rVV10 has a magnetic state that is 1 meV an atom lower, which isn't used.", "method": "Plane-wave PAW DFT. rev-vdW-DF2 made the structures and vibrations, from starts that learned potentials proposed, and r²SCAN+rVV10, optB88-vdW and RPBE are single points on those structures. optB88-vdW is close kin to rev-vdW-DF2, so their agreement shows little, and RPBE has no dispersion, so it binds large fragments too weakly. A star marks what is adsorbed. Each fragment is alone in its cell on a clean face, where a film that grows is crowded and rough. Energies are electronic, with no zero-point energy unless they say so. The slab is Al32Ru32, with its lowest 32 atoms held, in a cell of 1.01 nm² by 25 Å, with a dipole correction. Its k-mesh is 2×2 shifted for structures and 3×3 for energies, which are extrapolated from a Gaussian smearing of 0.2 eV. Each energy had a search for lower electronic states. rev-vdW-DF2's also tested for a magnet, and the other methods have spin only where it found one. Free molecules and solids were relaxed in rev-vdW-DF2 too, in cells and meshes of their own, and each method has one cutoff for them and the slab. Atoms count as bonded within 1.22 times the sum of their covalent radii plus 0.1 Å, and hollows of different stacking aren't told apart. Wavenumbers are with the slab held still, so by the reduced mass the stretch of a bond to one of its atoms is too low, by up to about half where that atom is much the lighter.", "search": "The learned potential PET-MAD relaxed 112 starts, which were made by docking it at random sites. It then tried 64 changes to the lowest. Another learned potential relaxed 144 more starts. DFT relaxed 5 of the proposed structures.", "known_errors": ["Against 9 binding energies of H, O and small molecules on Ru, Rh and Ir, derived from measurements, the mean absolute error was 0.33 eV (29% of the mean size) in rev-vdW-DF2, 0.49 (43%) in r²SCAN+rVV10, 0.33 (29%) in optB88-vdW and 0.29 (25%) in RPBE. In rev-vdW-DF2, all of them were too strong. RPBE's error is mostly that of NH₃ and two alkanes, which it binds too weakly or not at all. In rev-vdW-DF2, 7 differences between them of over 0.2 eV (0.61 on average) were 25% off, and 100% had the right sign. So rev-vdW-DF2 missed our pass mark (0.2 eV and 25%, with differences under 50% off and 85% right in sign). Trends between faces are barely tested. No measured case had a halogen, a precursor or a large ligand, or was on Mo or a compound.", "In all 26 whole reactions that were checked against tabulated enthalpies (of metal halides, carbonyls and RuO₄), all four methods put the way from the gaseous precursor to the film too far uphill, by a mean 1.6 to 1.9 eV a molecule (47% to 57% of the mean size). Their spread doesn't show this error, and how it's shared among the steps is unknown.", "A random 75 early fragments were searched again, about three times as hard and from another seed. In rev-vdW-DF2 that found a state over 0.1 eV lower (3% of a mean formation energy) in 6 of them, by at most 0.8 eV. The larger ones among them had had about 50 to 65 starts on PET-MAD, where later ones have 112."], "first_starts_that_became_something_else_on_PET-MAD": {"Al(CH3)* + CH3*": 81, "Al* + 2 CH3*": 1}, "formation_energy_eV": {"reaction": "Al(solid) + 2 CH4(g) → Al(CH3)2* + H2(g)", "rev-vdW-DF2": -0.46, "r²SCAN+rVV10": -0.57, "optB88-vdW": -0.54, "RPBE": 0.32, "range": "0.89 eV, 188% of their mean size (0.11 eV without RPBE)", "signs": "differ, but only by RPBE's"}, "in_rev-vdW-DF2": {"bonded": "Al to 2 Al and 2 Ru; C to 1 Ru", "bonds_to_the_slab_Å": {"Al1–Ru(s)": [2.44, 2.49], "Al1–Al(s)": [2.89, 2.9], "C2–Ru(s)": [2.31]}, "own_bonds_Å": {"Al1–C2": 2.25, "C2–H3": 1.1, "C2–H4": 1.1, "C2–H5": 1.1, "Al1–C6": 1.96, "C6–H7": 1.1, "C6–H8": 1.1, "C6–H9": 1.1}, "bader_charge_e": 0.72, "bader_charges_e": {"Al1": 1.89, "C2": -0.5, "H3": 0.0, "H4": 0.0, "H5": 0.02, "C6": -0.71, "H7": 0.0, "H8": 0.0, "H9": 0.01}, "work_function_eV": {"clean": 4.91, "with_it": 4.57}, "d_band_centre_of_the_bonded_atoms_when_clean_eV": -0.83, "largest_move_of_a_slab_atom_Å": 0.21, "wavenumbers_cm-1": "46 62 82 95 154 166 197 203 262 377 547 617 634 672 702 1164 1185 1381 1391 1391 1410 2868 2919 2931 2966 3004 3029", "poses_and_their_eV_above_it_on_the_structures_mesh": [["Al to 2 Al and 2 Ru; C to 1 Ru", 0.0], ["Al to 2 Al and 2 Ru", 0.42]], "structure_Å": "Al1 0.00 0.00 1.97; C2 1.28 1.80 2.40; H3 1.89 1.13 3.02; H4 0.44 2.16 3.02; H5 1.91 2.69 2.25; C6 -0.41 -0.58 3.80; H7 0.52 -0.83 4.34; H8 -0.92 0.22 4.36; H9 -1.06 -1.47 3.79; Al(s) -1.67 1.26 -0.03; Al(s) 1.74 -1.16 -0.03; Ru(s) 0.95 1.34 0.16; Ru(s) -0.87 -1.24 -0.01"}, "doubts": ["Some of these results are doubtful; see the notes after them."], "notes_on_the_results": {"doubts": ["In DFT 3 of its 5 starts didn't stay whole, and the lowest of those became Al(CH3)* + CH3*, so this minimum may be a high and short-lived one, whose energy is no guide to how strongly the face binds it."]}, "run_times": ["a search for a fragment's poses with the learned potential PET-MAD (73 atoms): 451 s on 16 vCPUs (AMD EPYC).", "relaxations with a learned potential, and not DFT (73 atoms): 21 s on one shared H100.", "rev-vdW-DF2 relaxation of a slab, 6 runs (64 to 73 atoms): 22 to 319 s each on 16 vCPUs (AMD EPYC, Intel Xeon).", "rev-vdW-DF2 single point on a slab, with a search for lower electronic states, 3 runs (64 to 73 atoms): 15 to 615 s each on 16 vCPUs (AMD EPYC, Intel Xeon).", "r²SCAN+rVV10 single point on a slab, with a search for lower electronic states, 2 runs (64 to 73 atoms): 202 to 380 s each on 16 vCPUs (Intel Xeon).", "optB88-vdW single point on a slab, with a search for lower electronic states, 2 runs (64 to 73 atoms): 29 to 81 s each on 16 vCPUs (AMD EPYC, Intel Xeon).", "RPBE single point on a slab, with a search for lower electronic states, 2 runs (64 to 73 atoms): 24 to 31 s each on 16 vCPUs (AMD EPYC).", "rev-vdW-DF2 force constants of an adsorbate by finite differences in the DFT code, 2 runs (73 atoms): 310 to 397 s each on 16 vCPUs (AMD EPYC)."]}